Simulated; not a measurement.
{"material": "PbFI on Bi₂Te₂Se", "family": "stacked monolayers of unlike semiconductors", "design": {"first": "Bi2Te2Se", "second": "PbFI"}, "what": "The band offsets of one monolayer on another. The barrier for an electron is the second sheet's conduction edge less the first's, and for a hole the first's valence edge less the second's. Where a sheet's two faces are of different elements, the one named last faces the other sheet. A polar sheet's free structure may be given either way up. No sheet's stability was tested. Structures are Cartesian, in Å.", "method": "The programs are VASP 6.6.1 (our patched build r9) and our DFT code, both without spin polarisation. Each free sheet is relaxed in r²SCAN+rVV10 in VASP, within its structure type, after a rough relaxation in PBEsol. Its band edges against the vacuum are from HSE06 in VASP, plus a shift by spin–orbit coupling. Its r²SCAN edges, which are given for comparison, are also VASP's, without the coupling. For Bi₂Te₂Se, the spin–orbit shift is the difference between HSE06's bands with and without the coupling, in our DFT code. That sheet's bands are then interpolated onto a finer k-mesh, with the help of r²SCAN's bands with the coupling, also from our DFT code. For PbFI, the spin–orbit shift is the difference between HSE06's bands with and without the coupling, in our DFT code. That sheet's bands are then interpolated onto a finer k-mesh, with the help of r²SCAN's bands with the coupling, also from our DFT code. A slightly strained common cell gives the spacing, the binding and the dipole that joining makes, which is added to the offsets. The stack is relaxed in r²SCAN+rVV10 in VASP, with no dipole correction, and then in our DFT code, with a dipole correction, to forces of 0.03 eV/Å. Its binding and dipole are from single points in r²SCAN+rVV10 in our DFT code, with a dipole correction and without spin–orbit coupling. The common cell stands for a twisted or incommensurate stack, on which the spacing and binding depend. The sheets' mixing of states and screening of each other are left out, as are excitons, and an alloy is one ordered cell. The check against measurements used only VASP, with spin–orbit shifts from r²SCAN, so the steps in our DFT code are untested against measurement.", "check_against_measurements": {"summary": "No barrier for electrons was scored against a measurement in this family. Five between dichalcogenides of Mo, W or Pt were missed by 0.07 eV on average (Baranowski 2017, Li 2021, Catanzaro 2023, Zhao 2024, Zhang 2025). The one that was found for another sheet, from MoS₂ into BN, is converted from two measurements for holes that disagree (Xing 2020, Huberich 2026), and the calculation is 1.3 eV under their mean. The barrier for holes failed its check, mostly through doubtful measurements that it missed by up to 2.8 eV, as from WSe₂ into SnS₂ (Zribi 2019). It was 0.4 to 0.5 eV too small into BN from three dichalcogenides (Ulstrup 2019, Sushko 2020, Magorrian 2022), and 0.4 too large from MoSe₂ into PbI₂ (Xiao 2020). From WS₂ into GaS it is 0.97 eV, against 0.58 for stoichiometric GaS and 0.92 for a sulphur-poor film (Lu 2021). The least change below is a guess from those misses. No binding energy was checked.", "properties": {"barrier for electrons": {"bar": "unchecked", "least_change_taken_as_resolved": "0.6 eV"}}, "failed": {"barrier for holes": "an error in a change of 1.12 eV, against a bar of 0.35 and 1.07 for predicting no change, mostly through three doubtful measurements among nine"}}, "first": {"name": "Bi2Te2Se", "formula": "Bi2Te2Se", "structure_type": "five planes, like Bi₂Te₃", "edges_against_the_facing_vacuum_eV": {"r2SCAN": {"valence": -5.644, "conduction": -4.463}, "HSE06": {"valence": -5.813, "conduction": -4.451}, "HSE06_with_spin_orbit_shift": {"valence": -5.609, "conduction": -5.103}}, "edges_in_this_cell's_zone": ["0.14 Å⁻¹ from Γ", "Γ"], "gap_eV": 0.506, "least_direct_gap_eV": 0.747, "vacuum_rise_from_far_to_facing_side_eV": 0.0, "before_relaxing": {"symbols": ["Te", "Bi", "Se", "Bi", "Te"], "cell": [[4.5, 0.0, 0.0], [-2.25, 3.897114, 0.0], [0.0, 0.0, 19.19308]], "positions": [[0.0, 0.0, 7.0], [0.0, 2.598076, 8.5], [2.25, 1.299038, 9.59654], [0.0, 0.0, 10.69308], [0.0, 2.598076, 12.19308]]}, "relaxed": {"symbols": ["Te", "Bi", "Se", "Bi", "Te"], "cell": [[4.287766, 0.0, 0.0], [-2.143883, 3.713314, 0.0], [0.0, 0.0, 21.246226]], "positions": [[0.0, 0.0, 7.0], [0.0, 2.475543, 8.760946], [2.143883, 1.237771, 10.623113], [-0.0, 0.0, 12.48528], [0.0, 2.475543, 14.246226]]}}, "second": {"name": "PbFI", "formula": "PbIF", "structure_type": "square, like PbFCl", "edges_against_the_facing_vacuum_eV": {"r2SCAN": {"valence": -6.856, "conduction": -4.096}, "HSE06": {"valence": -7.173, "conduction": -3.957}, "HSE06_with_spin_orbit_shift": {"valence": -6.851, "conduction": -4.159}}, "edges_in_this_cell's_zone": ["0.31 Å⁻¹ from Γ", "Γ"], "gap_eV": 2.692, "least_direct_gap_eV": 3.078, "vacuum_rise_from_far_to_facing_side_eV": 0.0, "before_relaxing": {"symbols": ["I", "Pb", "F", "F", "Pb", "I"], "cell": [[3.944, 0.0, 0.0], [0.0, 3.944, 0.0], [0.0, 0.0, 20.2392]], "positions": [[0.0, 1.972, 7.0], [1.972, 0.0, 8.89], [0.0, 0.0, 10.1196], [1.972, 1.972, 10.1196], [0.0, 1.972, 11.3492], [1.972, 0.0, 13.2392]]}, "relaxed": {"symbols": ["I", "Pb", "F", "F", "Pb", "I"], "cell": [[4.173174, 0.0, 0.0], [0.0, 4.173174, 0.0], [0.0, 0.0, 20.123695]], "positions": [[0.0, 2.086587, 7.0], [2.086587, 0.0, 8.608933], [0.0, 0.0, 10.061847], [2.086587, 2.086587, 10.061847], [0.0, 2.086587, 11.514761], [2.086587, 0.0, 13.123695]]}}, "alignment": "type I, with both carriers lowest in Bi₂Te₂Se", "barriers_from_first_into_second_eV": {"electron": 0.869, "hole": 1.317}, "stack": {"principal_strains": [[0.0152, -0.0133], [0.0138, -0.0145]], "spacing_A": 3.69, "rigid_binding_meV_per_A2": 11.34, "rise_of_second_sheet_by_the_dipole_eV": -0.075, "before_relaxing": {"symbols": ["Te", "Bi", "Se", "Bi", "Te", "Te", "Bi", "Se", "Bi", "Te", "Te", "Bi", "Se", "Bi", "Te", "Te", "Bi", "Se", "Bi", "Te", "Te", "Bi", "Se", "Bi", "Te", "Te", "Bi", "Se", "Bi", "Te", "Te", "Bi", "Se", "Bi", "Te", "Te", "Bi", "Se", "Bi", "Te", "Te", "Bi", "Se", "Bi", "Te", "Te", "Bi", "Se", "Bi", "Te", "Te", "Bi", "Se", "Bi", "Te", "Te", "Bi", "Se", "Bi", "Te", "I", "Pb", "F", "F", "Pb", "I", "I", "Pb", "F", "F", "Pb", "I", "I", "Pb", "F", "F", "Pb", "I", "I", "Pb", "F", "F", "Pb", "I", "I", "Pb", "F", "F", "Pb", "I", "I", "Pb", "F", "F", "Pb", "I", "I", "Pb", "F", "F", "Pb", "I", "I", "Pb", "F", "F", "Pb", "I", "I", "Pb", "F", "F", "Pb", "I", "I", "Pb", "F", "F", "Pb", "I", "I", "Pb", "F", "F", "Pb", "I"], "cell": [[13.031083, 0.0, 0.0], [-4.120953, 14.687403, 0.0], [0.0, 0.0, 30.996921]], "positions": [[6.682598, 11.015552, 7.0], [6.645474, 8.567651, 8.760946], [4.492189, 9.791602, 10.623113], [6.682598, 11.015552, 12.48528], [6.645474, 8.567651, 14.246226], [8.798759, 7.343701, 7.0], [8.761636, 4.895801, 8.760946], [6.60835, 6.119752, 10.623113], [8.798759, 7.343701, 12.48528], [8.761636, 4.895801, 14.246226], [10.914921, 3.671851, 7.0], [10.877798, 1.22395, 8.760946], [8.724512, 2.447901, 10.623113], [10.914921, 3.671851, 12.48528], [10.877798, 1.22395, 14.246226], [2.338903, 11.015552, 7.0], [2.30178, 8.567651, 8.760946], [0.148494, 9.791602, 10.623113], [2.338903, 11.015552, 12.48528], [2.30178, 8.567651, 14.246226], [4.455065, 7.343701, 7.0], [4.417942, 4.895801, 8.760946], [2.264656, 6.119752, 10.623113], [4.455065, 7.343701, 12.48528], [4.417942, 4.895801, 14.246226], [6.571227, 3.671851, 7.0], [6.534103, 1.22395, 8.760946], [4.380818, 2.447901, 10.623113], [6.571227, 3.671851, 12.48528], [6.534103, 1.22395, 14.246226], [8.687389, 0.0, 7.0], [4.529312, 12.239502, 8.760946], [2.376027, 13.463453, 10.623113], [8.687389, 0.0, 12.48528], [4.529312, 12.239502, 14.246226], [-2.004791, 11.015552, 7.0], [-2.041915, 8.567651, 8.760946], [8.835883, 9.791602, 10.623113], [-2.004791, 11.015552, 12.48528], [-2.041915, 8.567651, 14.246226], [0.111371, 7.343701, 7.0], [0.074247, 4.895801, 8.760946], [10.952045, 6.119752, 10.623113], [0.111371, 7.343701, 12.48528], [0.074247, 4.895801, 14.246226], [2.227533, 3.671851, 7.0], [2.190409, 1.22395, 8.760946], [0.037124, 2.447901, 10.623113], [2.227533, 3.671851, 12.48528], [2.190409, 1.22395, 14.246226], [4.343694, 0.0, 7.0], [0.185618, 12.239502, 8.760946], [-1.967667, 13.463453, 10.623113], [4.343694, 0.0, 12.48528], [0.185618, 12.239502, 14.246226], [0.0, 0.0, 7.0], [8.873007, 12.239502, 8.760946], [6.719721, 13.463453, 10.623113], [0.0, 0.0, 12.48528], [8.873007, 12.239502, 14.246226], [10.035215, 3.508046, 23.996921], [8.693629, 6.178483, 22.387988], [10.657911, 5.510874, 20.935074], [8.070933, 4.175655, 20.935074], [10.035215, 3.508046, 19.48216], [8.693629, 6.178483, 17.873226], [4.668871, 14.189794, 23.996921], [7.448237, 2.172828, 22.387988], [9.412519, 1.505218, 20.935074], [6.825541, 0.17, 20.935074], [4.668871, 14.189794, 19.48216], [7.448237, 2.172828, 17.873226], [7.352043, 8.84892, 23.996921], [6.010457, 11.519357, 22.387988], [7.974739, 10.851748, 20.935074], [5.387761, 9.516529, 20.935074], [7.352043, 8.84892, 19.48216], [6.010457, 11.519357, 17.873226], [6.106651, 4.843265, 23.996921], [4.765065, 7.513701, 22.387988], [6.729347, 6.846092, 20.935074], [4.142369, 5.510874, 20.935074], [6.106651, 4.843265, 19.48216], [4.765065, 7.513701, 17.873226], [4.86126, 0.837609, 23.996921], [3.519673, 3.508046, 22.387988], [5.483955, 2.840437, 20.935074], [2.896978, 1.505218, 20.935074], [4.86126, 0.837609, 19.48216], [3.519673, 3.508046, 17.873226], [3.423479, 10.184138, 23.996921], [2.081893, 12.854575, 22.387988], [4.046175, 12.186966, 20.935074], [1.459197, 10.851748, 20.935074], [3.423479, 10.184138, 19.48216], [2.081893, 12.854575, 17.873226], [2.178087, 6.178483, 23.996921], [0.836501, 8.84892, 22.387988], [2.800783, 8.181311, 20.935074], [0.213806, 6.846092, 20.935074], [2.178087, 6.178483, 19.48216], [0.836501, 8.84892, 17.873226], [0.932696, 2.172828, 23.996921], [-0.40889, 4.843265, 22.387988], [1.555392, 4.175655, 20.935074], [11.999497, 2.840437, 20.935074], [0.932696, 2.172828, 19.48216], [-0.40889, 4.843265, 17.873226], [8.597434, 12.854575, 23.996921], [11.376801, 0.837609, 22.387988], [0.31, 0.17, 20.935074], [6.633153, 13.522184, 20.935074], [8.597434, 12.854575, 19.48216], [11.376801, 0.837609, 17.873226], [-0.505085, 11.519357, 23.996921], [-1.846671, 14.189794, 22.387988], [0.117611, 13.522184, 20.935074], [-2.469367, 12.186966, 20.935074], [-0.505085, 11.519357, 19.48216], [-1.846671, 14.189794, 17.873226], [-1.750476, 7.513701, 23.996921], [9.93902, 10.184138, 22.387988], [-1.127781, 9.516529, 20.935074], [9.316325, 8.181311, 20.935074], [-1.750476, 7.513701, 19.48216], [9.93902, 10.184138, 17.873226]]}, "relaxed": {"symbols": ["Te", "Bi", "Se", "Bi", "Te", "Te", "Bi", "Se", "Bi", "Te", "Te", "Bi", "Se", "Bi", "Te", "Te", "Bi", "Se", "Bi", "Te", "Te", "Bi", "Se", "Bi", "Te", "Te", "Bi", "Se", "Bi", "Te", "Te", "Bi", "Se", "Bi", "Te", "Te", "Bi", "Se", "Bi", "Te", "Te", "Bi", "Se", "Bi", "Te", "Te", "Bi", "Se", "Bi", "Te", "Te", "Bi", "Se", "Bi", "Te", "Te", "Bi", "Se", "Bi", "Te", "I", "Pb", "F", "F", "Pb", "I", "I", "Pb", "F", "F", "Pb", "I", "I", "Pb", "F", "F", "Pb", "I", "I", "Pb", "F", "F", "Pb", "I", "I", "Pb", "F", "F", "Pb", "I", "I", "Pb", "F", "F", "Pb", "I", "I", "Pb", "F", "F", "Pb", "I", "I", "Pb", "F", "F", "Pb", "I", "I", "Pb", "F", "F", "Pb", "I", "I", "Pb", "F", "F", "Pb", "I", "I", "Pb", "F", "F", "Pb", "I"], "cell": [[13.031083, 0.0, 0.0], [-4.120953, 14.687403, 0.0], [0.0, 0.0, 31.136934]], "positions": [[6.660471, 11.07848, 7.067898], [6.623614, 8.620708, 8.832406], [4.456322, 9.836811, 10.686526], [6.633506, 11.023261, 12.565582], [6.600502, 8.550114, 14.318509], [8.781127, 7.420008, 7.064287], [8.7364, 4.946237, 8.805698], [6.587832, 6.136225, 10.671411], [8.754505, 7.339959, 12.549399], [8.703826, 4.838468, 14.262573], [10.91331, 3.739725, 7.055954], [10.852623, 1.264638, 8.801525], [8.676042, 2.462859, 10.649845], [10.855108, 3.666356, 12.471186], [10.78016, 1.222257, 14.241586], [2.32081, 11.086321, 7.061509], [2.278096, 8.623433, 8.82593], [0.093642, 9.835126, 10.681784], [2.279057, 11.020048, 12.54033], [2.26145, 8.537375, 14.276527], [4.439463, 7.415282, 7.074463], [4.399247, 4.943246, 8.815818], [2.247832, 6.156311, 10.665646], [4.423841, 7.349738, 12.530438], [4.364252, 4.885404, 14.272622], [6.562067, 3.739238, 7.050929], [6.503294, 1.26454, 8.795552], [4.346933, 2.445046, 10.6594], [6.51409, 3.660329, 12.512544], [6.442807, 1.189671, 14.274705], [8.679262, 0.06151, 7.047636], [4.500583, 12.286234, 8.81714], [2.309883, 13.483072, 10.670107], [8.612429, -0.005481, 12.501395], [4.448854, 12.236294, 14.293544], [-2.030015, 11.084028, 7.056754], [-2.070848, 8.623996, 8.822775], [8.790618, 9.814833, 10.693428], [-2.064083, 11.013618, 12.572933], [-2.084584, 8.517658, 14.30997], [0.099643, 7.420543, 7.06932], [0.053697, 4.945739, 8.811373], [10.916342, 6.159215, 10.66181], [0.067251, 7.348231, 12.510426], [0.014491, 4.867005, 14.224867], [2.22023, 3.734883, 7.06244], [2.166216, 1.262152, 8.807483], [0.011732, 2.459983, 10.658211], [2.185765, 3.669848, 12.500655], [2.111369, 1.233241, 14.289179], [4.327062, 0.059023, 7.043012], [0.150827, 12.286163, 8.812925], [-2.025423, 13.467324, 10.682], [4.271618, -0.009927, 12.537172], [0.108573, 12.212448, 14.322266], [-0.01406, 0.054086, 7.055467], [8.845569, 12.282998, 8.825209], [6.67596, 13.484384, 10.679879], [-0.058748, -0.000635, 12.535618], [8.801822, 12.241688, 14.335046], [10.067805, 3.487104, 24.077527], [8.720709, 6.166076, 22.479944], [10.681639, 5.500565, 21.045102], [8.089334, 4.168362, 21.035257], [10.063517, 3.488005, 19.61206], [8.726827, 6.194059, 17.989805], [4.702323, 14.165626, 24.078015], [7.478705, 2.148888, 22.473491], [9.444203, 1.479182, 21.031465], [6.863736, 0.147364, 21.018231], [4.703421, 14.158936, 19.575664], [7.517578, 2.180772, 17.973702], [7.37917, 8.83106, 24.087911], [6.047017, 11.497319, 22.468837], [8.009937, 10.825601, 21.024413], [5.410748, 9.499081, 21.016575], [7.383594, 8.83052, 19.564323], [6.066383, 11.494463, 17.952762], [6.138092, 4.82444, 24.085427], [4.801806, 7.499743, 22.47013], [6.753682, 6.828526, 21.01419], [4.178493, 5.490053, 21.022725], [6.137722, 4.8261, 19.56977], [4.77599, 7.48516, 17.932809], [4.904931, 0.814015, 24.085091], [3.562689, 3.485098, 22.476688], [5.520299, 2.819433, 21.008931], [2.954184, 1.46865, 21.031038], [4.900402, 0.813285, 19.563068], [3.541475, 3.459972, 17.961299], [3.458742, 10.164559, 24.078895], [2.117821, 12.828798, 22.46494], [4.082476, 12.161133, 21.003585], [1.504886, 10.832725, 21.015071], [3.460267, 10.162948, 19.555944], [2.136402, 12.842073, 17.930592], [2.217191, 6.16068, 24.078406], [0.873011, 8.833339, 22.468335], [2.8384, 8.164126, 21.006512], [0.255397, 6.83238, 21.038027], [2.220108, 6.161985, 19.583351], [0.837107, 8.826993, 17.975391], [0.974911, 2.14988, 24.081369], [-0.370988, 4.825398, 22.477092], [1.603854, 4.152168, 21.031633], [12.040085, 2.813049, 21.051544], [0.982261, 2.14323, 19.602185], [-0.393455, 4.815609, 18.056052], [8.633465, 12.830894, 24.087107], [11.415799, 0.80894, 22.475909], [0.362328, 0.136435, 21.038158], [6.665558, 13.491522, 21.032634], [8.642124, 12.822119, 19.578621], [11.441592, 0.807383, 18.036376], [-0.459966, 11.49831, 24.086039], [-1.802929, 14.160548, 22.479044], [0.161863, 13.502603, 21.009363], [-2.42113, 12.159855, 21.032584], [-0.468665, 11.504386, 19.562206], [-1.80254, 14.143079, 17.957079], [-1.713591, 7.497068, 24.082699], [9.973522, 10.166458, 22.479348], [-1.095713, 9.507736, 21.027194], [9.336968, 8.17601, 21.037402], [-1.723229, 7.507203, 19.594771], [9.968331, 10.172612, 17.962764]]}}, "run_times": ["HSE06 bands of a free sheet in our DFT code, on 12×12 k-points, 2 runs (5 to 6 atoms): 20 to 50 s each on 16 vCPUs (AMD EPYC, Intel Xeon).", "HSE06 bands of a free sheet with spin–orbit coupling in our DFT code, on 12×12 k-points, 2 runs (5 to 6 atoms): 940 to 5,433 s each on 16 vCPUs (Intel Xeon).", "r²SCAN bands of a free sheet with spin–orbit coupling in our DFT code, on 24×24 k-points, 2 runs (5 to 6 atoms): 44 to 59 s each on 16 vCPUs (AMD EPYC, Intel Xeon).", "relaxation in r²SCAN+rVV10, in our DFT code (126 atoms): 166 s on 32 vCPUs (AMD EPYC).", "single point in r²SCAN+rVV10, in our DFT code (126 atoms): 97 s on 32 vCPUs (AMD EPYC).", "single point in r²SCAN+rVV10, in our DFT code, 2 runs (60 to 66 atoms): 76 to 123 s each on 16 vCPUs (Intel Xeon)."]}